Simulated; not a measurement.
{"formula": "LaTa3O9", "space_group": "P2_1/m", "property": "vacancy", "of": {"defect": "Ta vacancy", "site": ["Ta", "4f", 0.4751, 0.0068, 0.6999], "charge": 0}, "method": {"name": "r²SCAN supercell, relaxed in a fixed cell", "program": "dft", "known_error": "In 25 pure metals the vacancy's energy was 0.3 eV from the measured one on average and up to 1.1 eV off, and five vacancies other than O's in compounds with a gap were 0.2 to 1.1 eV too low; no alloy or metallic compound was checked, and of magnetic compounds only two oxides, whose O vacancies were 0.3 and 0.9 eV too high."}, "notes": ["It is in a supercell of 104 atoms that repeats every 11.2 Å.", "In the compound the chemical potential of Ta is at most its element's, and wherever it is lower, the vacancy costs less by as much.", "Only the neutral defect was calculated, though in a crystal with a gap a charged one may cost less.", "An element's sites are numbered in the order in which the structure lists them.", "The values leave out spin–orbit coupling.", "The remaining notes are on the crystal's structure and ground state.", "In a wide-gap oxide of Ti, V, Nb, Ta, Mo or W, the gap in r²SCAN is typically 0 to 15% below the measured edge of absorption, by our tests."], "caution": "Some of these results are doubtful; see the notes after them.", "structure": {"cell": {"a": 5.489, "b": 7.6, "c": 8.212, "beta": 92.32}, "sites": [["La", "2e", 0.0332, 0.25, 0.4348], ["Ta", "2a", 0, 0, 0], ["Ta", "4f", 0.4751, 0.0068, 0.6999], ["O", "2e", 0.0785, 0.25, 0.9875], ["O", "2e", 0.3637, 0.25, 0.6641], ["O", "2e", 0.449, 0.25, 0.3121], ["O", "4f", 0.1595, 0.5504, 0.7888], ["O", "4f", 0.27, 0.535, 0.4682], ["O", "4f", 0.3126, 0.5449, 0.1237]], "relaxed_in": "r²SCAN", "starting_structure": "a calculated one from the Alexandria database"}, "values": {"formation_energy_with_its_atom_put_in_its_element_eV": 14.85, "the_same_with_no_atom_moved_eV": 19.76, "element_as": "bcc Ta (space group Im-3m)", "change_of_net_moment_muB": 1.0}, "ground_state": {"method": "r²SCAN", "program": "dft", "energy_above_hull_meV_per_atom": 0, "magnetic_order": "none"}, "notes_on_the_results": {"notes": ["Of the sites that DFT relaxed, the cheapest is Ta2.", "Relaxing moves the nearest atoms: 6 O by between 0.73 Å inwards and 0.28 Å outwards. That counts only the distance from the site, and the whole move is up to 1.93 Å. The distances that shorten by 0.4 Å or more, to under 3.6 Å, are 1 O–O from 2.89 to 1.33 Å, 1 O–O from 3.04 to 1.34 Å, 1 O–Ta from 3.96 to 3.05 Å, 1 O–Ta from 3.86 to 3.26 Å, 1 O–O from 2.76 to 2.21 Å, 1 O–O from 3.83 to 2.69 Å and 1 more, which may include new bonds.", "The crystal's gap in r²SCAN is 3.67 eV, and the vacancy leaves 1.0 empty states in it, about 1.5 eV above the valence band.", "Many real oxides, nitrides and halides trap a hole on one or two anions beside a cation's vacancy, and a functional without exact exchange tends to spread it. So such a vacancy's empty levels may lie much deeper in the gap, and nothing here shows that it is a shallow acceptor.", "The vacancy is set against the supercell relaxed without it, which lies 0.03 eV under the undistorted crystal. A learned potential (PET-OMat) gave DFT its first guess. It also pushed the atoms around this vacancy to look for other minima, and the lowest that it reached in that way led DFT to the form that counts. Such a search can miss a still lower one. Ten further starting structures for DFT, on one of the sites, had a new bond or two between the vacancy's anions, or one anion moved into the empty site. Those gave no clearly lower form. Also relaxed: Ta2 from the undistorted crystal, 0.70 eV higher (its largest move is O's 1.60 Å, its shortest new contact is O–O at 1.33 Å and its highest filled level lies about 0.9 eV above the valence band); Ta2 from a starting structure with an anion in the empty site, 0.70 eV higher (its largest move is O's 1.61 Å and its shortest new contact is O–O at 1.24 Å); Ta2 from a starting structure with an anion in the empty site, 0.77 eV higher (its largest move is O's 1.70 Å and its shortest new contact is O–O at 1.25 Å); Ta2 from a starting structure with bonded anions, 0.86 eV higher; Ta2 from a starting structure with an anion in the empty site, 0.96 eV higher; Ta2 from a starting structure with bonded anions, 2.24 eV higher; Ta2 from a starting structure with bonded anions, 2.94 eV higher; Ta2 from a starting structure with bonded anions, 3.07 eV higher; Ta2 from a starting structure with bonded anions, 3.28 eV higher. A further site was relaxed only with that potential, which puts Ta1 higher, though it can misrank them."]}, "run_times": {"this_property": ["The learned potential PET-OMat, relaxations of a supercell with a vacancy (103 atoms, 2 defect positions): 3.0 min on 16 vCPUs (AMD EPYC).", "r²SCAN relaxation in a fixed cell, 25 runs (9 k-points): from 59 s (104 atoms, 7 steps) to 5.9 min (103 atoms, spin-polarised, 15 steps) on 16 vCPUs (AMD EPYC), summing to 80 min.", "r²SCAN single point, 27 runs: from 45 s (104 atoms, 12 k-points) to 2.2 min (103 atoms, 9 k-points, spin-polarised) on 16 vCPUs, summing to 36 min.", "r²SCAN single point, 2 runs (26 atoms): 14 s (36 k-points) and 19 s (48 k-points) on 4 vCPUs (AMD EPYC).", "Together these used 32 vCPU-hours.", "Its runs, timed or not, include those on the perfect crystal, but not any shared ones behind its element's energy."]}}